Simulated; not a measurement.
{"formula": "SrZrO3", "space_group": "P4mm", "property": "orbital make-up of the electronic states", "method": {"name": "r²SCAN, with Löwdin's projections of the states", "program": "our DFT code", "known_error": "In our tests on 61 crystals, our DFT code and VASP agreed within 0.05 eV on a centre and 1 point on a share nine times in ten, but another choice of orbitals often changes a share by 10 to 60% of itself, and typically moves a centre by 0.1 eV, or by 0.3 for an early metal's d and 0.7 for a metal's p."}, "notes": ["Our DFT code projects the states on free atoms' orbitals, made orthogonal by Löwdin's method, and our own script averages over energy, so counts and shares are approximate.", "A shell's centre is the mean energy of the middle 80% of its filled states, over all its element's atoms, and its marks are the means around their 10% and 90% points. Its count includes its share of the bonds, so a formally empty shell has one too.", "What a shell has below the lowest energy that is counted, as in the 2s bands of N, O and F, is left out, so its count can be short.", "Energies are from the valence-band top, and states are counted down to −12 eV. A shell may have gaps between its marks, so its centre is a mean and needn't be a level. Weight in a distant band can pull a mark far out, and the centre too.", "The shares of the highest filled and the lowest empty state are means over any states that are degenerate with them. Those within 0.3 eV can differ, since a flatter band nearby can outweigh that state.", "The rest of the states lies in shells that aren't named, such as most elements' outer s, or in no orbital, as between the atoms. Most metals' empty p shells aren't projected on, so their neighbours' counts and shares take in part of that weight.", "The empty d shell of Sr is projected on for the shares, and not for the counts.", "The d shell of Sr is wide enough to take in part of the neighbours' states, so its weight in the filled states can be too high.", "The remaining notes are on the crystal's structure and ground state.", "The gap in r²SCAN is typically 20 to 30% too narrow, by our tests."], "structure": {"cell": {"a": 4.138, "c": 4.184}, "sites": [["Sr", "1a", 0, 0, 0], ["Zr", "1b", 0.5, 0.5, 0.4603], ["O", "1b", 0.5, 0.5, 0.9435], ["O", "2c", 0.5, 0, 0.4211]], "relaxed_in": "r²SCAN", "starting_structure": "a calculated one from the Materials Project"}, "values": {"filled_shells": {"Zr 4d": {"electrons_per_atom": 1.8, "centre_eV": -2.92, "lower_mark_eV": -3.8, "upper_mark_eV": -1.7}, "O 2p": {"electrons_per_atom": 5.1, "centre_eV": -1.8, "lower_mark_eV": -3.4, "upper_mark_eV": -0.5}}, "shares_within_0.3_eV_of_the_valence_band_top_percent": {"O 2p": 97, "Sr 4d": 2, "the rest": 1}, "shares_within_0.3_eV_of_the_conduction_band_bottom_percent": {"Zr 4d": 86, "Sr 4d": 12, "O 2p": 2, "the rest": 1}, "shares_of_the_highest_filled_state_percent": {"O 2p": 99, "the rest": 1}, "shares_of_the_lowest_empty_state_percent": {"Zr 4d": 87, "Sr 4d": 13}}, "ground_state": {"method": "r²SCAN", "program": "our DFT code", "energy_above_hull_meV_per_atom": 49, "magnetic_order": "none"}, "notes_on_the_results": {"notes": ["The remaining notes are on the crystal's structure and ground state.", "The crystal lies 49 meV per atom above another structure of this formula, a measured one (COD 1528398) in space group Pnma."]}, "run_times": {"this_property": ["Our DFT code, r²SCAN single point with density of states, 2 runs (5 atoms, 6×6×6 k-mesh, 2,548-point k-mesh for the density of states): 16 to 18 s each on 4 vCPUs (AMD EPYC).", "Of these, the runs added for the analysis of the shells (methods run: r²SCAN) used 64 vCPU-seconds.", "Of these, the runs added for the analysis of the band edges (methods run: r²SCAN) used 72 vCPU-seconds.", "A calculation may also rest on runs that weren't added for it."]}}